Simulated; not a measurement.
{"formula": "Ni4Pd3Pt2", "space_group": "C2/m", "property": "relaxed structure and formation energy", "method": {"name": "r²SCAN", "program": "dft", "known_error": "On magnetic metals in our tests, it missed measured formation enthalpies by 0.08 eV per atom and volumes by 2% on average. Its competing phases and elements may have used any of our builds. Put on one zero, their energies agreed within 0.13 meV per atom in nine of ten, but about one magnetic run in fifty ended in another state."}, "notes": ["A learned potential took the relaxation's first steps, and DFT finished it. No distortion of lower symmetry was looked for, except any that an order of spins or orbitals brings, so the crystal may be unstable against one.", "The values with spin–orbit coupling rest on a further run, with no atom moved and the spins started along c. All the others leave it out.", "The hull is built from a list of measured and predicted phases of these elements, in the same method. Most of those were relaxed by a learned potential and then loosely by DFT, which in a few left the potential's cell as it was.", "In our tests the cohesive energies of 22 transition metals missed by 0.4 eV per atom on average, and a compound carries its elements' errors in proportion.", "The states at the Fermi level are averaged over about 0.1 eV.", "A label such as Ni1 counts that element's sites, in the structure's order.", "The formation energy is relative to ferromagnetic fcc Ni, fcc Pd (ferromagnetic in r²SCAN, unlike the real metal; the moments lower that metal by about 10 meV per Pd atom) and fcc Pt.", "Our list of phases has no other structure of this formula, so none was compared.", "r²SCAN can give a metal moments that are too large, or that the real one lacks, and can choose the wrong order."], "structure": {"cell": {"a": 8.191, "b": 3.83, "c": 7.932, "beta": 105.36}, "sites": [["Ni", "4i", 0.0004, 0, 0.6682], ["Ni", "4i", 0.3364, 0, 0.1122], ["Pd", "2a", 0, 0, 0], ["Pd", "4i", 0.3343, 0, 0.4371], ["Pt", "4i", 0.3287, 0, 0.7842]], "relaxed_in": "r²SCAN", "before_relaxation": {"source": "a calculated one from the Alexandria database", "space_group": "C2/m", "cell": {"a": 8.298, "b": 3.843, "c": 8.004, "beta": 105.91}, "sites": [["Ni", "4i", 0.0014, 0, 0.6693], ["Ni", "4i", 0.3342, 0, 0.1109], ["Pd", "2a", 0, 0, 0], ["Pd", "4i", 0.3351, 0, 0.4386], ["Pt", "4i", 0.3324, 0, 0.7832]]}}, "values": {"formation_energy_eV_per_atom": -0.043, "energy_above_hull_meV_per_atom": 31, "cohesive_energy_eV_per_atom": 4.74, "band_gap_eV": 0.0, "states_at_fermi_level_per_eV_per_atom": 0.83, "unenhanced_sommerfeld_coefficient_mJ_per_K2_per_mol_of_atoms": 1.95, "density_g_per_cm3": 13.07, "volume_Å3_per_atom": 13.33, "magnetic_order": "ferromagnetic", "kind_of_order_is_decided_in_this_method": true, "net_moment_μB_per_formula_unit": 5.52, "formation_energy_with_spin_orbit_eV_per_atom": -0.037, "band_gap_with_spin_orbit_eV": 0.0, "states_at_fermi_level_with_spin_orbit_per_eV_per_atom": 0.89, "dimensions_of_bonding": 3, "is_polar": false, "nearest_neighbours_Å": {"Ni–Pd": 2.58, "Ni–Pt": 2.59}, "neighbours": {"Ni1": "3 Pt (1 at 2.60 and 2 at 2.68 Å), 6 Pd at 2.61 to 2.75 Å and 3 Ni (1 at 2.67 and 2 at 2.69 Å) [cuboctahedron]", "Ni2": "4 Pd (1 at 2.58, 2 at 2.62 and 1 at 2.66 Å), 4 Pt (1 at 2.59, 2 at 2.60 and 1 at 2.65 Å) and 4 Ni (2 at 2.69 and 2 at 2.74 Å) [cuboctahedron]", "Pd1": "8 Ni (4 at 2.62, 2 at 2.63 and 2 at 2.66 Å) and 4 Pt at 2.70 Å [cuboctahedron]", "Pd2": "6 Ni at 2.58 to 2.75 Å, 3 Pd (1 at 2.63 and 2 at 2.70 Å) and 3 Pt (2 at 2.70 and 1 at 2.77 Å) [cuboctahedron]", "Pt": "7 Ni at 2.59 to 2.68 Å and 5 Pd (4 at 2.70 and 1 at 2.77 Å) [cuboctahedron]"}, "shortest_distances_of_other_pairs_Å": {"Pt–Pt": 3.81}, "lowest_mixture_of_other_formulas": [{"formula": "NiPd3", "space_group": "P4/mmm", "share_of_atoms": 0.444, "formation_energy_eV_per_atom": -0.023, "structure_is_by_analogy": true}, {"formula": "NiPt", "space_group": "P4/mmm", "share_of_atoms": 0.333, "formation_energy_eV_per_atom": -0.132, "structure_is_from": "the Materials Project"}, {"formula": "Ni3Pt", "space_group": "Pm-3m", "share_of_atoms": 0.222, "formation_energy_eV_per_atom": -0.09, "structure_is_from": "the Materials Project"}], "energy_above_that_mixture_meV_per_atom": 31}, "run_times": {"relaxation_and_ground_state": ["The learned potential PET-OMat, first guess at the structure, which DFT may not use (9 atoms): 8 s on 4 vCPUs (AMD EPYC).", "r²SCAN single point, 2 runs (9 atoms): 15 s (72 k-points, spin-polarised) and 22 s (384 k-points, light settings) on 4 vCPUs (AMD EPYC).", "r²SCAN single point, 38 runs (spin-polarised): from 14 s (9 atoms, 384 k-points, light settings) to 84 s (18 atoms, 450 k-points) on 16 vCPUs, summing to 22 min.", "r²SCAN relaxation, 3 runs (spin-polarised): from 23 s (9 atoms, 300 k-points, 5 steps) to 51 s (18 atoms, 160 k-points, 5 steps) on 16 vCPUs (AMD EPYC), summing to 2.0 min.", "r²SCAN single point with band energies, 2 runs (9 atoms, 768 k-points, bands at 273 k-points, spin-polarised): 39 s each on 16 vCPUs (AMD EPYC).", "r²SCAN single point with density of states (9 atoms, 192 k-points, 1,536-point k-mesh for the density of states, spin-polarised): 20 s on 16 vCPUs (AMD EPYC).", "r²SCAN+SOC single point with density of states (9 atoms, 192 k-points, 1,536-point k-mesh for the density of states): 82 s on 16 vCPUs (AMD EPYC).", "Together these used 7.3 vCPU-hours."]}}